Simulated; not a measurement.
{"formula": "Sb", "space_group": "Im-3m", "property": "orbital make-up of the electronic states", "method": {"name": "r²SCAN+rVV10, with Löwdin's projections of the states", "program": "our DFT code", "known_error": "In our tests on 61 crystals, our DFT code and VASP agreed within 0.05 eV on a centre and 1 point on a share nine times in ten, but another choice of orbitals often changes a share by 10 to 60% of itself, and typically moves a centre by 0.1 eV, or by 0.3 for an early metal's d and 0.7 for a metal's p."}, "notes": ["Our DFT code projects the states on free atoms' orbitals, made orthogonal by Löwdin's method, and our own script averages over energy, so counts and shares are approximate.", "A shell's centre is the mean energy of the middle 80% of its filled states, over all its element's atoms, and its marks are the means around their 10% and 90% points. Its count includes its share of the bonds, so a formally empty shell has one too.", "Energies are from the Fermi level, and states are counted down to −17 eV. A shell may have gaps between its marks, so its centre is a mean and needn't be a level. Weight in a distant band can pull a mark far out, and the centre too.", "Densities of states are of both spins, and are converged to about 5%, except beside narrow peaks and in dips. Those at the Fermi level are averaged over about 0.1 eV, so beside a steep edge they take in its tail.", "The rest of the states lies in shells that aren't named, such as most elements' outer s, or in no orbital, as between the atoms.", "These states are calculated without spin–orbit coupling, which would split Sb 5p."], "caution": "The crystal's structure or ground state is in some doubt; see the notes after the results.", "structure": {"cell": {"a": 3.757}, "sites": [["Sb", "2a", 0, 0, 0]], "relaxed_in": "r²SCAN+rVV10", "starting_structure": "a calculated one from the Materials Project"}, "values": {"filled_shells": {"Sb 5s": {"electrons_per_atom": 1.9, "centre_eV": -8.95, "lower_mark_eV": -11.9, "upper_mark_eV": -3.5}, "Sb 5p": {"electrons_per_atom": 3.1, "centre_eV": -3.24, "lower_mark_eV": -8.7, "upper_mark_eV": -0.6}}, "states_at_the_fermi_level_per_eV_per_atom": 0.59, "mean_states_per_eV_per_atom_in_ranges_from_the_fermi_level": {"−1.5 to 0 eV": 0.58, "−0.3 to 0 eV": 0.59, "0 to 0.3 eV": 0.59, "0 to 1.5 eV": 0.6}, "shares_at_the_fermi_level_percent": {"Sb 5p": 89, "Sb 5s": 7, "the rest": 4}, "states_at_the_fermi_level_per_eV_per_atom_of_its_element": {"Sb 5s": 0.041, "Sb 5p": 0.52}}, "ground_state": {"method": "r²SCAN+rVV10", "program": "our DFT code", "energy_above_hull_meV_per_atom": 319, "magnetic_order": "none"}, "notes_on_the_results": {"notes": ["Within 1.5 eV of the Fermi level the density of states, per eV and atom and averaged over about 0.1 eV, is highest (0.63) at the upper end of that range. Within 1.5 eV of the Fermi level it is lowest (0.58) at −0.80 eV.", "The remaining notes are on the crystal's structure and ground state.", "Another structure of this formula, a measured one (COD 9009655) in space group R-3m, whose strongest bonds, judged by their lengths, form layers, lies 319 meV per atom below the crystal."]}, "run_times": {"this_property": ["Our DFT code, r²SCAN+rVV10 single point with density of states (1 atom, 13×13×13 k-mesh, 25×25×25 k-mesh for the density of states): 4 s on 4 vCPUs (AMD EPYC)."]}}